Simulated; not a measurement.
{"formula": "La2Zn2SbAsO2", "space_group": "P4mm", "property": "phonon spectrum", "method": {"name": "harmonic phonons by finite displacements in r²SCAN", "program": "The DFT code for the forces and phonopy 4.13 for the interpolation, with our own scripts for the force constants and sums", "known_error": "In our tests of r²SCAN on insulators without moments, the highest optical frequency at Γ, without any longitudinal shift, was typically 1.3% from the measured one (91 crystals) and the entropy at 298 K 1.2% (62), with nine in ten within about 6 and 4%, but one soft polar mode was 30% too low."}, "notes": ["The force constants are from frozen waves at 6 distinct wavevectors, on a superlattice that is at least 8 Å across.", "The LO–TO splitting is from Born charges and ε∞ found by perturbation theory with r²SCAN.", "The optical frequencies at Γ are without the shift of the longitudinal modes.", "On a superlattice under 10 Å across the displacements may be off by 5% or more, since it has few of the long waves on which they rest.", "The sums over the modes are given whether or not the crystal survives to each temperature, and leave out anharmonicity and thermal expansion.", "An instability between the calculated wavevectors could be missed, as could a weak one to a uniform strain.", "The Debye temperature is that of a Debye spectrum with the same mean frequency, and can lie far from the usual one, which rests on the sound waves.", "The dispersion's lines are in the reciprocal axes of the conventional cell, and run from Γ up to the wave that doubles the primitive cell. A point with * is interpolated, which is least sure for the lowest branches, and can make a real mode imaginary. At ζ = 0 the longitudinal modes have their shift for that direction. On a superlattice under 10 Å across, a low mode with * can be off by half or more, as one was in our test of HfVGe.", "The values leave out spin–orbit coupling.", "The remaining notes are on the crystal's structure and ground state.", "The ground state's two gaps alone don't show whether spin–orbit coupling has inverted the bands.", "With spin–orbit coupling a gap in r²SCAN is usually too narrow, unless the bands are inverted, so it needn't be nearer the real one than the gap without."], "caution": "The crystal's structure or ground state is in some doubt; see the notes after the results.", "structure": {"cell": {"a": 4.158, "c": 9.367}, "sites": [["La", "1a", 0, 0, 0], ["La", "1b", 0.5, 0.5, 0.2537], ["Zn", "2c", 0.5, 0, 0.6485], ["Sb", "1a", 0, 0, 0.4647], ["As", "1b", 0.5, 0.5, 0.8113], ["O", "2c", 0.5, 0, 0.1279]], "relaxed_in": "r²SCAN", "starting_structure": "a calculated one from the Open Quantum Materials Database"}, "values": {"has_imaginary_modes": false, "highest_frequency_cm-1": 514, "optical_frequencies_at_gamma_cm-1": [58, 58, 68, 68, 78, 120, 120, 123, 137, 137, 163, 165, 165, 185, 206, 284, 284, 294, 406, 406, 409], "highest_longitudinal_frequency_at_gamma_cm-1": 514, "frequencies_at_zone_boundary_cm-1": {"Z": [29, 29, 41, 41, 62, 64, 76, 76, 118, 118, 124, 137, 137, 165, 165, 168, 184, 223, 285, 285, 293, 406, 406, 514], "X": [58, 59, 61, 65, 90, 91, 98, 103, 114, 123, 150, 154, 157, 165, 175, 177, 192, 196, 313, 315, 342, 354, 433, 441], "R": [58, 60, 66, 68, 80, 84, 98, 103, 115, 122, 150, 154, 163, 170, 174, 175, 191, 196, 308, 310, 342, 354, 438, 446], "M": [65, 65, 90, 93, 107, 109, 109, 112, 121, 121, 153, 153, 168, 168, 191, 196, 201, 201, 259, 276, 276, 278, 496, 504], "A": [65, 65, 90, 92, 107, 110, 110, 112, 119, 119, 153, 153, 169, 169, 192, 197, 200, 200, 259, 278, 278, 278, 494, 501]}, "dispersion_cm-1": {"(ζ, 0, 0)": {"ζ = 0": [0, 0, 0, 58, 60, 68, 68, 78, 120, 120, 123, 137, 162, 163, 165, 165, 185, 206, 284, 294, 363, 406, 406, 409], "ζ = 1/8*": [24, 25, 45, 62, 64, 68, 68, 85, 119, 120, 132, 138, 163, 164, 165, 169, 179, 204, 289, 295, 376, 388, 402, 416], "ζ = 1/4*": [41, 49, 57, 66, 69, 75, 89, 102, 115, 118, 142, 154, 162, 162, 166, 169, 181, 200, 300, 303, 354, 390, 405, 426], "ζ = 3/8*": [52, 55, 64, 68, 73, 89, 100, 109, 112, 121, 146, 157, 158, 165, 172, 173, 190, 197, 306, 324, 328, 372, 425, 437], "ζ = 1/2": [58, 59, 61, 65, 90, 91, 98, 103, 114, 123, 150, 154, 157, 165, 175, 177, 192, 196, 313, 315, 342, 354, 433, 441]}, "(ζ, ζ, 0)": {"ζ = 0": [0, 0, 0, 58, 60, 68, 68, 78, 120, 120, 123, 137, 162, 163, 165, 165, 185, 206, 284, 294, 363, 406, 406, 409], "ζ = 1/8*": [33, 36, 55, 58, 61, 77, 84, 87, 110, 129, 133, 150, 161, 163, 167, 172, 175, 203, 267, 314, 374, 390, 393, 426], "ζ = 1/4*": [46, 59, 62, 76, 82, 88, 101, 105, 120, 136, 152, 157, 160, 165, 170, 176, 185, 196, 255, 321, 326, 349, 444, 459], "ζ = 3/8*": [59, 64, 83, 89, 92, 101, 109, 111, 123, 132, 151, 155, 166, 169, 189, 191, 193, 196, 254, 291, 294, 304, 483, 491], "ζ = 1/2": [65, 65, 90, 93, 107, 109, 109, 112, 121, 121, 153, 153, 168, 168, 191, 196, 201, 201, 259, 276, 276, 278, 496, 504]}, "(0, 0, ζ)": {"ζ = 0": [0, 0, 0, 58, 58, 68, 68, 96, 120, 120, 123, 137, 137, 163, 165, 165, 185, 223, 284, 284, 294, 406, 406, 514], "ζ = 1/8*": [9, 9, 17, 55, 55, 70, 70, 94, 120, 120, 124, 137, 137, 164, 165, 165, 185, 223, 285, 285, 294, 406, 406, 514], "ζ = 1/4*": [18, 18, 33, 50, 50, 73, 73, 86, 119, 119, 124, 137, 137, 165, 165, 166, 184, 223, 285, 285, 294, 406, 406, 514], "ζ = 3/8*": [25, 25, 44, 44, 48, 75, 75, 76, 118, 118, 124, 137, 137, 165, 165, 167, 184, 223, 285, 285, 293, 406, 406, 514], "ζ = 1/2": [29, 29, 41, 41, 62, 64, 76, 76, 118, 118, 124, 137, 137, 165, 165, 168, 184, 223, 285, 285, 293, 406, 406, 514]}}, "density_of_states": {"bin_width_cm-1": 40, "percent_of_modes": [1, 17, 19, 15, 22, 1, 3, 7, 5, 3, 3, 4, 1]}, "mean_frequency_cm-1": 183, "mean_frequency_by_element_cm-1": {"La": 127, "Zn": 125, "Sb": 113, "As": 139, "O": 352}, "debye_temperature_of_the_mean_frequency_K": 350, "widest_gap_cm-1": 30, "branch_groups": [{"branches": 18, "range_cm-1": [0, 223], "kinetic_energy_percent": {"Zn": 33, "La": 32, "Sb": 17, "As": 17}}, {"branches": 6, "range_cm-1": [253, 514], "kinetic_energy_percent": {"O": 97}}], "zero_point_energy_meV_per_atom": 34.0, "vibrational_free_energy_meV_per_atom": {"50 K": 33, "100 K": 29, "200 K": 9, "298 K": -22, "600 K": -157, "1000 K": -396}, "vibrational_entropy_J_per_K_mol_atoms": {"50 K": 4.4, "100 K": 12.5, "200 K": 25.3, "298 K": 34.1, "600 K": 50.7, "1000 K": 63.3}, "isochoric_heat_capacity_J_per_K_mol_atoms": {"50 K": 8.0, "100 K": 15.4, "200 K": 21.1, "298 K": 22.9, "600 K": 24.4, "1000 K": 24.7}, "isochoric_specific_heat_at_298_K_J_per_g_K": 0.288, "mean_on_site_force_constant_N_per_m": {"La": 162, "Zn": 69, "Sb": 110, "As": 97, "O": 124}, "rms_displacement_along_one_axis_at_298_K_Å": {"La": 0.083, "Zn": 0.115, "Sb": 0.099, "As": 0.101, "O": 0.089}, "rms_displacement_along_one_axis_at_0_K_Å": {"La": 0.035, "Zn": 0.05, "Sb": 0.04, "As": 0.045, "O": 0.058}, "rms_displacement_by_axis_at_298_K_Å": {"La": {"c": 0.093, "perpendicular to c": 0.078}, "Zn": {"c": 0.122, "perpendicular to c": 0.111}, "Sb": {"c": 0.092, "perpendicular to c": 0.103}, "As": {"c": 0.095, "perpendicular to c": 0.104}, "O": {"c": 0.102, "perpendicular to c": 0.082}}}, "ground_state": {"method": "r²SCAN", "program": "dft", "energy_above_hull_meV_per_atom": 7, "magnetic_order": "none"}, "notes_on_the_results": {"notes": ["The zone's boundary is listed only where a wave doubles the cell. The softest mode there has 73% of its kinetic energy on La and 13% on Sb, and moves the atoms mostly perpendicular to c.", "The remaining notes are on the crystal's structure and ground state.", "In r²SCAN, a gap as narrow as this crystal's is often half the real one, or less."]}, "run_times": {"this_property": ["r²SCAN single point (8 atoms, 512 k-points): 25 s on 4 vCPUs (AMD EPYC).", "r²SCAN single point, 42 runs: from 20 s (8 atoms, 512 k-points) to 96 s (16 atoms, 256 k-points) on 16 vCPUs, summing to 27 min.", "r²SCAN DFPT permittivity and Born charges with their ground state (8 atoms, 256 k-points, further k-points of its own for the field's response): 57 s on 16 vCPUs (AMD EPYC).", "phonopy, phonon spectrum and thermal properties from given force constants (8 atoms): 2 s on 4 vCPUs (AMD EPYC).", "phonopy, phonon density of states from given force constants (8 atoms): 1 s on 4 vCPUs (AMD EPYC).", "phonopy, phonon dispersion from given force constants (8 atoms): 2 s on 4 vCPUs (AMD EPYC).", "Together these used 7.6 vCPU-hours."]}}